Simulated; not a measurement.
{"formula": "Rb2Li3GaO4", "space_group": "Ibam", "property": "Bader charges", "method": {"name": "r²SCAN, with Bader's analysis of the density", "program": "our DFT code", "known_error": "In our tests on over 100 crystals, our DFT code's and VASP's mean charges of an element differed by 0.01 e in the median, and by about 0.3 e at most, in perchlorates, where our DFT code's match a calculation with all the electrons."}, "notes": ["A Bader charge is not an oxidation state: in a salt it's usually smaller, and in an alloy it also counts how the atoms share the space.", "Our own script averages the atoms' charges, and gives any maximum of the density on a bond between two like atoms of a non-metal or metalloid to those atoms.", "The remaining notes are on the crystal's structure and ground state.", "The gap in r²SCAN is typically 20 to 30% too narrow, by our tests."], "structure": {"cell": {"a": 4.891, "b": 9.716, "c": 11.381}, "sites": [["Rb", "8j", 0.2327, 0.1295, 0], ["Li", "4a", 0, 0, 0.25], ["Li", "8g", 0, 0.2399, 0.25], ["Ga", "4b", 0.5, 0, 0.25], ["O", "16k", 0.2348, 0.3811, 0.17]], "relaxed_in": "r²SCAN", "starting_structure": "a calculated one from the Materials Project"}, "values": {"mean_charges_e": {"Rb": 0.83, "Li": 0.88, "Ga": 1.75, "O": -1.51}, "mean_basin_volumes_Å3": {"Rb": 23.6, "Li": 2.9, "Ga": 8.9, "O": 17.6}}, "ground_state": {"method": "r²SCAN", "program": "our DFT code", "energy_above_hull_meV_per_atom": 0, "magnetic_order": "none"}, "run_times": {"this_property": ["Our DFT code, r²SCAN single point with Bader charges (20 atoms, 144 k-points): 12 s on 4 vCPUs (AMD EPYC)."]}}